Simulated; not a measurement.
{"title": "Hydrogen abstraction by a radical, on α-cristobalite SiO₂(101) with 4.9 single silanols per nm²: first SiH₂(NEt₂)₂ binds at O–H and loses NEt₂ as HNEt₂; and in this step the radical NH₂ takes a hydrogen from the grafted group's NEt₂", "sort": "hydrogen abstraction by a radical", "process": "Steps of this sort occur in a plasma's half-cycle of atomic layer deposition. These molecules and this surface are one of many combinations that were calculated for comparison, and need not be a working process.", "equation": "O–SiH₂(NEt₂)* + NH₂ → O–SiH₂(NEtCHMe)* + NH₃", "notation": "A star marks what is bound to the surface. The atoms before a grafted atom count the surface's hydrogens that its ligands have taken, and it may be bonded to more. NEt₂ is diethylamido.", "surface": "α-cristobalite SiO₂(101) with 4.9 single silanols per nm², carrying the product of O–H* + SiH₂(NEt₂)₂ → O–SiH₂(NEt₂)* + HNEt₂. Its Si atom is bonded to one O of the face's own", "molecules": ["SiH₂(NEt₂)₂, bis(diethylamino)silane (BDEAS)", "NH₂, amino radical"], "series": [{"series": "on several surfaces: first SiH₂(NEt₂)₂ binds at X–H and loses NEt₂ as HNEt₂; and in this step the radical NH₂ takes a hydrogen from the grafted group's NEt₂", "what_changes": "the surface", "here": "α-cristobalite SiO₂(101) with 4.9 single silanols per nm²"}, {"series": "on α-cristobalite SiO₂(101) with 4.9 single silanols per nm²: first SiH₂(NEt₂)₂ binds at O–H and loses NEt₂ as HNEt₂; and in this step the radical R takes a hydrogen from the grafted group's NEt₂", "what_changes": "the radical R", "here": "NH₂"}], "method": {"slab": "The slab was cut from the bulk crystal, with two sheets of tetrahedra. Its lowest layers are held at the bulk's places, and their cut bonds are capped with H. Its top was annealed with the learned potential PET-MAD-S 1.6, and r²SCAN+rVV10 then chose among several forms. The cell has r²SCAN+rVV10's own lattice constants. For this record DFT relaxed all but the 40 held atoms of the slab's 129 (Si₃₃C₄H₂₇NO₆₄), in a periodic cell of 12.86 by 12.86 Å at 99° (1.63 nm²) that is 25 Å high. Any DFT that went into making the slab beforehand, as for its lattice constants, was done in our DFT code, another plane-wave PAW code.", "dft": "Plane-wave PAW DFT in VASP 6.6.1, with a cutoff of 500 eV, the Γ point alone, Gaussian smearing of 0.01 eV and a dipole correction. Each gas is one molecule in a box, at the same cutoff. The PAW datasets are VASP's C_GW_new, H_GW, N_GW_new, O_GW_new and Si, whose projectors are applied in real space on slabs. Structures were converged on r²SCAN+rVV10's own forces, to 0.03 eV/Å unless a doubt says otherwise, by our optimiser, in which a learned potential only chooses the next point. Each energy is then a single point from a fresh start, with its total moment held at a whole number. Where a closed shell on a slab had orbitals that polarise easily, or a narrow gap, a start with opposed moments was tried too, and a triplet if that won, if the gap was narrow or, in r²SCAN+rVV10, if one atom had filled and empty levels close together. A molecule with a small gap was tried at other total moments. Other methods began from r²SCAN+rVV10's moments, and on a slab kept an open shell's total. The lowest state is given, and that search can miss a lower one. The values in HSE06-D3(BJ), rev-vdW-DF2 and RPBE are such single points on r²SCAN+rVV10's structures, and not those methods' own minima or saddles. RPBE has no dispersion term, so can put a state that dispersion binds, as it does a large adsorbed molecule, far too high. Short launches in RPBE start each run, seed its spins, and print the charges of r²SCAN+rVV10's orbitals, which they then hold still. Their energies and forces, of which VASP can warn, aren't used.", "search": "The radical was set down by rule at the 2 most open sites, and the path was sought in DFT from there, with no wider search. Each saddle has a negative curvature in DFT, and was followed down on both sides. Another path, or another reaction altogether, may exist.", "clusters": "A value “on a cluster” is the slab's in HSE06-D3(BJ), plus the named method's less HSE06-D3(BJ)'s on C2H9N2, which is cut from each structure around the reacting atoms, with H on its 2 cut bonds. A gas is its own cluster. Those runs are PySCF's, all-electron and scalar-relativistic (X2C), with density fitting and no counterpoise correction. The functionals are in x2c-TZVPPall with added diffuse functions, and the VV10 and rVV10 terms are evaluated on densities that were converged without them. CCSD(T) is on restricted Hartree–Fock orbitals in x2c-TZVPPall, with a frozen core, and without the empty natural orbitals that MP2 and HSE06 hardly fill. MP2 adds those orbitals and the step to x2c-QZVPPall with diffuse functions, without extrapolating. Whatever the cluster leaves out, such as most of a molecule's binding by dispersion, stays the hybrid's. As a test of the cut, the change from r²SCAN+rVV10 to HSE06-D3(BJ) in the reaction energy differs by 0.01 eV between cluster and slab, or 1% of that value. In six other cases, ωB97M-V's values on a cluster lay a mean 0.07 eV (6%) from its values on the whole slab in our DFT code, mostly binding more, and 0.19 eV (25%) for one adsorption.", "zero_point_terms": "They are harmonic, from the vibrations of 11 atoms at and around the reacting bonds, with all the others held. Each is for r²SCAN+rVV10's own states, and needn't suit a method whose value is between others. DFT's are from central differences of 0.03 Å, which soften the turning of an X–H, so that a free H₂'s or HF's reads up to about 200i cm⁻¹. "}, "known_errors": ["This sort of step hasn't been checked against measurements. Where 17 of our saddles' energies from the gas were set against experiments, mostly for small molecules on silicon and metals, r²SCAN+rVV10 was off by 0.38 eV on average (70% of their mean size), and too low in 16. On the same structures the error was 0.30 eV (55%) in rev-vdW-DF2, 0.28 eV (51%) in RPBE. These checks, and any counts of repeated searches, are from calculations in our DFT code, another code. On our DFT code's structures for 81 cases, VASP's barriers and energies differed from that code's by a mean 0.016 eV in r²SCAN+rVV10 (1.4% of their mean size), by 0.009 eV or less in HSE06-D3(BJ) and RPBE (under 1%), and by 0.031 eV in rev-vdW-DF2 (3%). In the 38 quickest of 64 cases that were repeated whole, r²SCAN+rVV10's values differed by a median 0.013 eV (1%). But three of those searches ended with another path or site, and had values up to fourfold, or 1.5 eV, apart.", "In our DFT code, a finer k-mesh moved barriers and reaction energies by under 0.01 eV on average (under 1%), and by 0.17 eV at most.", "Energies are electronic ones, extrapolated to no smearing, with no zero-point, thermal or entropy terms and no spin–orbit coupling. They hold for this slab and coverage, and the slab's size wasn't varied for this case."], "doubts": ["Some of these results are doubtful; see the notes after them."], "reacting_bonds": {"site_and_mechanism": "from a CH₂ bonded to one C and one N", "bonds_to_form": ["N130–H123"], "bonds_to_break": ["C116–H123"]}, "outcome": "One saddle was found on the path.", "values": [{"quantity": "barrier", "definition": "The energy of the saddle less that of the adsorbed complex. The path itself starts 0.25 eV above the latter, and no barrier between those two was calculated.", "eV": null}, {"quantity": "saddle's energy from the gas", "definition": "The energy of the saddle less that of the reactants apart. It's negative where the saddle lies below the gas's level.", "eV": {"r²SCAN+rVV10": -0.08, "CCSD(T) on a cluster": 0.29, "HSE06-D3(BJ)": 0.02, "rev-vdW-DF2": -0.22, "RPBE": 0.09, "ωB97M-V on a cluster": 0.23}, "agreement": "The slab's 3 methods with dispersion lie on both sides of zero, and span 0.24 eV. RPBE, without dispersion, has the opposite sign to r²SCAN+rVV10. CCSD(T) on a cluster has the opposite sign to r²SCAN+rVV10. ωB97M-V on a cluster has the opposite sign to r²SCAN+rVV10.", "zero_point_term_to_add_eV": {"r²SCAN+rVV10": -0.03}}, {"quantity": "reverse barrier", "definition": "The energy of the saddle less that of the path's end.", "eV": {"r²SCAN+rVV10": 0.77, "CCSD(T) on a cluster": 1.0, "HSE06-D3(BJ)": 0.87, "rev-vdW-DF2": 0.69, "RPBE": 0.8, "ωB97M-V on a cluster": 1.02}, "agreement": "The slab's 3 methods with dispersion span 0.18 eV, or 23% of r²SCAN+rVV10's value.", "zero_point_term_to_add_eV": {"r²SCAN+rVV10": -0.09}}, {"quantity": "adsorption energy", "definition": "The energy of the adsorbed complex less that of the reactants apart. It's negative where the gas binds, before it reacts. Only places near the reacting sites were searched.", "eV": {"r²SCAN+rVV10": -0.4, "CCSD(T) on a cluster": -0.39, "HSE06-D3(BJ)": -0.4, "rev-vdW-DF2": -0.38, "RPBE": -0.11, "ωB97M-V on a cluster": -0.39}, "agreement": "The slab's 3 methods with dispersion agree on the sign, and span 0.02 eV, or 5% of r²SCAN+rVV10's value. RPBE, without dispersion, has the same sign as r²SCAN+rVV10.", "zero_point_term_to_add_eV": {"r²SCAN+rVV10": 0.09}}, {"quantity": "reaction energy", "definition": "The energy of the products apart less that of the reactants apart. It's negative where the step releases energy. The surface after was relaxed from this path's end, and may not be in its lowest form.", "eV": {"r²SCAN+rVV10": -0.69, "CCSD(T) on a cluster": -0.57, "HSE06-D3(BJ)": -0.7, "rev-vdW-DF2": -0.75, "RPBE": -0.73, "ωB97M-V on a cluster": -0.66}, "agreement": "The slab's 3 methods with dispersion agree on the sign, and span 0.06 eV, or 9% of r²SCAN+rVV10's value. RPBE, without dispersion, has the same sign as r²SCAN+rVV10.", "zero_point_term_to_add_eV": {"r²SCAN+rVV10": 0.03}}, {"quantity": "reaction energy before anything leaves", "definition": "The energy of the path's end less that of the reactants apart.", "eV": {"r²SCAN+rVV10": -0.85, "CCSD(T) on a cluster": -0.7, "HSE06-D3(BJ)": -0.85, "rev-vdW-DF2": -0.91, "RPBE": -0.71, "ωB97M-V on a cluster": -0.8}, "agreement": "The slab's 3 methods with dispersion agree on the sign, and span 0.06 eV, or 7% of r²SCAN+rVV10's value. RPBE, without dispersion, has the same sign as r²SCAN+rVV10.", "zero_point_term_to_add_eV": {"r²SCAN+rVV10": 0.06}}, {"quantity": "desorption energy of what leaves", "definition": "The energy of the products apart less that of the path's end. It includes the surface's relaxation afterwards, and no barrier to it was searched for.", "eV": {"r²SCAN+rVV10": 0.16, "CCSD(T) on a cluster": 0.13, "HSE06-D3(BJ)": 0.16, "rev-vdW-DF2": 0.16, "RPBE": -0.02, "ωB97M-V on a cluster": 0.14}, "agreement": "The slab's 3 methods with dispersion agree on the sign, and span 0.00 eV, or 0% of r²SCAN+rVV10's value.", "zero_point_term_to_add_eV": {"r²SCAN+rVV10": -0.03}}], "rate_constants": {"about": "log₁₀ of rates in s⁻¹ over one saddle at one site, by harmonic transition-state theory. Each takes its method's energies, and r²SCAN+rVV10's quantum vibrations of the atoms that the zero-point terms cover, with those under 50 cm⁻¹ raised to that. The spread is that of the methods with dispersion. It isn't the whole error, since tunnelling, other paths, anharmonic motion and the other atoms' entropy are left out. None is given where a barrier is too low for the theory, or from a molecule that the method binds by under 3kT. They haven't been checked against measurements, and aren't rates of growth or etching.", "tables": [{"of": "From the gas over the saddle. It's for a free site and an ideal gas at 1 Torr, and holds while adsorbed molecules mostly desorb again. None is given where they would mostly fill the site.", "rates": [{"celsius": 100, "log10_per_second": {"r²SCAN+rVV10": 5.0, "CCSD(T) on a cluster": 0.0, "HSE06-D3(BJ)": 3.7, "rev-vdW-DF2": null, "RPBE": 2.7, "ωB97M-V on a cluster": 0.8}}, {"celsius": 200, "log10_per_second": {"r²SCAN+rVV10": 4.7, "CCSD(T) on a cluster": 0.8, "HSE06-D3(BJ)": 3.7, "rev-vdW-DF2": null, "RPBE": 2.9, "ωB97M-V on a cluster": 1.4}}, {"celsius": 300, "log10_per_second": {"r²SCAN+rVV10": 4.5, "CCSD(T) on a cluster": 1.3, "HSE06-D3(BJ)": 3.7, "rev-vdW-DF2": null, "RPBE": 3.1, "ωB97M-V on a cluster": 1.9}}, {"celsius": 400, "log10_per_second": {"r²SCAN+rVV10": 4.5, "CCSD(T) on a cluster": 1.7, "HSE06-D3(BJ)": 3.8, "rev-vdW-DF2": null, "RPBE": 3.2, "ωB97M-V on a cluster": 2.2}}]}, {"of": "Backwards from the path's end over the saddle. The molecule can desorb instead, so this doesn't rank gases by how readily they react.", "rates": [{"celsius": 100, "log10_per_second": {"r²SCAN+rVV10": 2.5, "CCSD(T) on a cluster": -0.5, "HSE06-D3(BJ)": 1.2, "rev-vdW-DF2": 3.6, "RPBE": null, "ωB97M-V on a cluster": -0.9}, "spread_in_decades": 4.5}, {"celsius": 200, "log10_per_second": {"r²SCAN+rVV10": 4.3, "CCSD(T) on a cluster": null, "HSE06-D3(BJ)": 3.3, "rev-vdW-DF2": 5.2, "RPBE": null, "ωB97M-V on a cluster": null}}]}]}, "notes": ["A separate search over sites and conformers found no product of this equation alone that lies more than 0.05 eV below this path's.", "The adsorbed complex was relaxed from one that another case's search had found.", "HSE06-D3(BJ)'s exact exchange is on VASP's coarser grid (PRECFOCK = Fast). "], "states": {"about": "All of these are r²SCAN+rVV10's, unless a key names another method. An atom's number is its place in the cell, and a bonded neighbour is any atom within about 1.3 times the sum of the covalent radii, which at a saddle can be a mere contact. Energies count from the surface before the step, with any arriving gas far away. An imaginary wavenumber is from DFT's curvature along a direction that the optimiser's model gave, so its size is roughly a lower limit. Stiff vibrations are the harmonic ones above 1300 cm⁻¹, of the atoms around the reacting bonds alone. An atom's moment is that within its Voronoi cell. A slab's gap and edges are those of the whole thin slab at its k-points, surface states and underside included, so they aren't the material's own. Where a molecule has no bound empty level, its LUMO is a state of its box. The dipole is the whole cell's, and is positive where its positive end is on top. Bader's charges are from VASP's smooth valence density, in basins that critic2 found, and in tests lay up to 0.23 e from those of our DFT code (about 6% of Si's, and 10% of H's). ", "in_order": [{"state": "the surface before the step", "is": "a minimum", "lengths_Å": {"C116–H123": 1.1}, "bonded_neighbours_Å": {"C116": "H124 1.09, H123 1.10, N117 1.49, C115 1.52", "H123": "C116 1.10"}, "bader_charges_e": {"C116": 0.36, "H123": -0.05}, "gap_eV": {"r²SCAN+rVV10": 5.18, "HSE06-D3(BJ)": 6.03}, "band_edges_from_the_vacuum_eV": {"r²SCAN+rVV10": {"highest_filled": -6.23, "lowest_empty": -1.05}, "HSE06-D3(BJ)": {"highest_filled": -6.9, "lowest_empty": -0.88}}, "dipole_e_Å": 0.39}, {"state": "the arriving gas", "is": "a molecule of NH₂", "stiff_vibrations_per_cm": [1527, 3339, 3430], "bonded_neighbours_Å": {"N130": "H131 1.03, H132 1.03"}, "bader_charges_e": {"N130": -0.76}, "moments_muB": {"molecule": 1.0, "N130": 0.86}, "homo_lumo_gap_eV": {"r²SCAN+rVV10": 3.94, "HSE06-D3(BJ)": 5.16}}, {"state": "the adsorbed complex", "is": "a minimum off the path, the lowest that was found with the gas whole, which may lie at another site", "energy_eV": -0.4, "lengths_Å": {"N130–H101": 1.71, "H131–O107": 2.15}, "bonded_neighbours_Å": {"H101": "O97 0.99", "O107": "H110 0.97, Si83 1.63", "N130": "H132 1.02, H131 1.03", "H131": "N130 1.03"}, "bader_charges_e": {"H101": 0.69, "O107": -1.49, "N130": -0.89, "H131": 0.48, "sum over the atoms from the gas": 0.03}, "moments_muB": {"cell": 1.0, "N130": 0.84}, "gap_eV": {"r²SCAN+rVV10": 2.01, "HSE06-D3(BJ)": 3.08}, "dipole_e_Å": 0.73}, {"state": "the path's start", "is": "a minimum", "energy_eV": -0.15, "lengths_Å": {"N130–H123": 2.08, "C116–H123": 1.11}}, {"state": "the saddle", "is": "a saddle", "energy_eV": -0.08, "lengths_Å": {"N130–H123": 1.44, "C116–H123": 1.22}, "angles_deg": {"C116–H123–N130": 172}, "imaginary_wavenumber_per_cm": 655, "bonded_neighbours_Å": {"C116": "H124 1.09, H123 1.22, N117 1.46, C115 1.51", "H123": "C116 1.22", "N130": "H132 1.03, H131 1.03"}, "bader_charges_e": {"C116": 0.24, "H123": 0.19, "N130": -0.97}, "moments_muB": {"cell": 1.0, "N130": 0.53, "C116": 0.2}, "gap_eV": {"r²SCAN+rVV10": 2.0, "HSE06-D3(BJ)": 2.97}, "dipole_e_Å": 0.02}, {"state": "the path's end", "is": "a minimum", "energy_eV": -0.85, "lengths_Å": {"N130–H123": 1.02, "C116–H123": 2.32}, "bonded_neighbours_Å": {"C116": "H124 1.08, N117 1.42, C115 1.48", "H123": "N130 1.02", "N130": "H132 1.02, H131 1.02, H123 1.02"}, "bader_charges_e": {"C116": 0.32, "H123": 0.42, "N130": -1.28}, "moments_muB": {"cell": 1.0, "C116": 0.61}, "gap_eV": {"r²SCAN+rVV10": 2.27, "HSE06-D3(BJ)": 3.0}, "dipole_e_Å": 0.02}, {"state": "the surface after the step", "is": "a minimum", "stiff_vibrations_per_cm": [1384, 1433, 1454, 1475, 2932, 3010, 3112, 3182], "bonded_neighbours_Å": {"C116": "H124 1.08, N117 1.42, C115 1.48"}, "bader_charges_e": {"C116": 0.28}, "moments_muB": {"cell": 1.0, "C116": 0.66}, "gap_eV": {"r²SCAN+rVV10": 2.38, "HSE06-D3(BJ)": 3.09}, "band_edges_from_the_vacuum_eV": {"r²SCAN+rVV10": {"highest_filled": -3.8, "lowest_empty": -1.43}, "HSE06-D3(BJ)": {"highest_filled": -4.29, "lowest_empty": -1.2}}, "dipole_e_Å": 0.29}, {"state": "the leaving gas", "is": "a molecule of NH₃", "lengths_Å": {"N130–H123": 1.01}, "stiff_vibrations_per_cm": [1661, 1665, 3447, 3569, 3571], "bonded_neighbours_Å": {"H123": "N130 1.01", "N130": "H132 1.01, H131 1.01, H123 1.01"}, "bader_charges_e": {"H123": 0.4, "N130": -1.21}, "homo_lumo_gap_eV": {"r²SCAN+rVV10": 6.21, "HSE06-D3(BJ)": 6.75}}]}, "structures": {"about": "Positions in Å of the reacting groups and the atoms that hold them, with the vacuum along +z. The slab is periodic in its plane, so two bonded atoms may be printed a cell apart. The minima and saddles are r²SCAN+rVV10's.", "the path's start": "C115 1.57 8.74 15.82; C116 2.89 9.50 15.85; N117 2.74 10.97 15.87; H123 3.47 9.16 16.73; H124 3.49 9.25 14.97; N130 4.36 8.11 18.30; H131 4.41 7.23 17.77; H132 5.30 8.52 18.15", "the saddle": "C115 1.37 8.67 15.76; C116 2.74 9.30 15.75; N117 2.78 10.75 15.87; H123 3.35 8.79 16.68; H124 3.32 9.01 14.87; N130 4.05 8.02 17.68; H131 3.66 7.10 17.44; H132 4.97 8.01 17.22", "the path's end": "C115 1.58 8.62 15.78; C116 2.81 9.43 15.61; N117 2.82 10.82 15.86; H123 4.07 8.30 17.20; H124 3.60 9.08 14.96; N130 4.40 7.87 18.06; H131 4.35 6.87 17.91; H132 5.38 8.10 18.14"}, "notes_on_the_results": {"doubts": ["The radical takes a hydrogen bond from a surface OH neither at the path's start nor at its top saddle. "]}, "run_times": ["search for the lowest product with the learned potential PET-MAD and D3(BJ), 2 runs (132 to 145 atoms): 867 to 1,107 s each on 16 vCPUs (AMD EPYC).", "first guesses at the step's saddles with the learned potential PET-MAD and D3(BJ) (145 atoms): 713 s on 16 vCPUs (AMD EPYC).", "relaxations with a learned potential, and not DFT (129 atoms): 60 s on one shared H100.", "checks of the proposed structures with the learned potential PET-MAD and D3(BJ) (145 atoms): 115 s on 8 vCPUs (AMD EPYC).", "single points of a molecule or a capped cluster in HSE06-D3(BJ), ωB97M-V, r²SCAN+rVV10, in a triple-zeta basis, in PySCF, 7 runs (3 to 13 atoms): 13 to 238 s each on 8 vCPUs (AMD EPYC, Intel Xeon).", "CCSD(T) of a molecule or a capped cluster in a triple-zeta basis, with MP2 in a quadruple-zeta one, in PySCF, 7 runs (3 to 13 atoms): 9 to 311 s each on 8 vCPUs (AMD EPYC, Intel Xeon)."]}